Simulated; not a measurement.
{"formula": "Ta3Cr8Al", "space_group": "P3m1", "property": "orbital make-up of the electronic states", "method": {"name": "r²SCAN, with Löwdin's projections of the states", "program": "our DFT code", "known_error": "In our tests on 61 crystals, our DFT code and VASP agreed within 0.05 eV on a centre and 1 point on a share nine times in ten, but another choice of orbitals often changes a share by 10 to 60% of itself, and typically moves a centre by 0.1 eV, or by 0.3 for an early metal's d and 0.7 for a metal's p."}, "notes": ["Our DFT code projects the states on free atoms' orbitals, made orthogonal by Löwdin's method, and our own script averages over energy, so counts and shares are approximate.", "A shell's centre is the mean energy of the middle 80% of its filled states, over all its element's atoms, and its marks are the means around their 10% and 90% points. Its count includes its share of the bonds, so a formally empty shell has one too.", "Energies are from the Fermi level, and states are counted down to −17 eV. A shell may have gaps between its marks, so its centre is a mean and needn't be a level. Weight in a distant band can pull a mark far out, and the centre too.", "Densities of states are of both spins, and are converged to about 5%, except beside narrow peaks and in dips. Those at the Fermi level are averaged over about 0.1 eV, so beside a steep edge they take in its tail.", "The rest of the states lies in shells that aren't named, such as most elements' outer s, or in no orbital, as between the atoms. Most metals' empty p shells aren't projected on, so their neighbours' counts and shares take in part of that weight.", "These states are calculated without spin–orbit coupling, which would split Ta 5d.", "The remaining notes are on the crystal's structure and ground state.", "r²SCAN puts the magnetic metals Cr, Fe and Co too low in energy beside many of their compounds, so one that has been made can seem unstable, most of all where that element is among its competing phases."], "structure": {"cell": {"a": 4.833, "c": 7.946}, "sites": [["Ta", "1a", 0, 0, 0], ["Ta", "1a", 0, 0, 0.3808], ["Ta", "1b", "1/3", "2/3", 0.5053], ["Cr", "1c", "2/3", "1/3", 0.4423], ["Cr", "1c", "2/3", "1/3", 0.9424], ["Cr", "3d", 0.496, 0.504, 0.1901], ["Cr", "3d", 0.8357, 0.1643, 0.6933], ["Al", "1b", "1/3", "2/3", 0.8779]], "relaxed_in": "r²SCAN", "starting_structure": "a calculated one from the Materials Project"}, "values": {"filled_shells": {"Ta 5d": {"electrons_per_atom": 3.9, "centre_eV": -2.31, "lower_mark_eV": -4.3, "upper_mark_eV": -0.8}, "Cr 3d": {"electrons_per_atom": 5.2, "centre_eV": -1.98, "lower_mark_eV": -3.9, "upper_mark_eV": -0.6}, "Al 3p": {"electrons_per_atom": 2.4, "centre_eV": -3.28, "lower_mark_eV": -5.5, "upper_mark_eV": -1.2}}, "states_at_the_fermi_level_per_eV_per_atom": 0.51, "mean_states_per_eV_per_atom_in_ranges_from_the_fermi_level": {"−1.5 to 0 eV": 1.08, "−0.3 to 0 eV": 0.66, "0 to 0.3 eV": 0.53, "0 to 1.5 eV": 1.02}, "shares_at_the_fermi_level_percent": {"Cr 3d": 77, "Ta 5d": 13, "Al 3p": 1, "the rest": 9}, "states_at_the_fermi_level_per_eV_per_atom_of_its_element": {"Ta 5d": 0.27, "Cr 3d": 0.59, "Al 3p": 0.061}}, "ground_state": {"method": "r²SCAN", "program": "our DFT code", "energy_above_hull_meV_per_atom": 148, "magnetic_order": "none"}, "notes_on_the_results": {"notes": ["Within 1.5 eV of the Fermi level the density of states, per eV and atom and averaged over about 0.1 eV, is highest (1.90) at the lower end of that range. Within 1.5 eV of the Fermi level it is lowest (0.46) at +0.10 eV."]}, "run_times": {"this_property": ["Our DFT code, r²SCAN single point with density of states (12 atoms, 405 k-points, 2,304-point k-mesh for the density of states): 45 s on 16 vCPUs (AMD EPYC)."]}}